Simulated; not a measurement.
{"formula": "Na2AuP", "space_group": "Cmcm", "property": "elastic stiffness", "method": {"name": "r²SCAN, from the stresses under strains of about 1% with the atoms relaxed, at 0 K", "program": "dft", "known_error": "In our tests of r²SCAN on semiconductors and insulators without moments, the bulk modulus was typically 6% from the measured one (167 crystals), and the shear modulus 4%, mostly too high (57)."}, "notes": ["The constants are the independent ones, in Voigt's notation, with x along a and y in the plane of a and b.", "The first three moduli are a polycrystal's, as Hill's means of Reuss's and Voigt's bounds, and they give the sound speeds and the Debye temperature. The hydrostatic bulk modulus is a single crystal's, in the limit of zero pressure. The minimum conductivity is Cahill's estimate of what vibrations alone would carry in the same solid fully disordered, at high temperature, and isn't the crystal's.", "An elastically stable crystal can still have unstable vibrations.", "The values leave out spin–orbit coupling.", "The remaining notes are on the crystal's structure and ground state.", "With spin–orbit coupling a gap in r²SCAN is usually too narrow, so it needn't be nearer the real one than the gap without."], "caution": "Some of these results are doubtful; see the notes after them.", "structure": {"cell": {"a": 8.644, "b": 6.858, "c": 5.755}, "sites": [["Na", "8g", 0.1785, 0.3526, 0.25], ["Au", "4a", 0, 0, 0], ["P", "4c", 0, 0.7194, 0.25]], "relaxed_in": "r²SCAN", "starting_structure": "a calculated one, made by putting other elements into a structure from the Materials Project or the Crystallography Open Database and relaxing it with the learned potential PET-OMat"}, "values": {"bulk_modulus_GPa": 35.9, "shear_modulus_GPa": 17.0, "young_modulus_GPa": 44.0, "poisson_ratio": 0.3, "elastically_stable": true, "elastic_constants_GPa": {"C11": 75.9, "C12": 14.3, "C13": 5.8, "C22": 80.6, "C23": 40.1, "C33": 57.3, "C44": 31.8, "C55": 5.3, "C66": 16.2}, "density_g_per_cm3": 5.33, "hydrostatic_bulk_modulus_GPa": 34.7, "bulk_modulus_bounds_GPa": [34.7, 37.1], "shear_modulus_bounds_GPa": [13.1, 20.9], "universal_anisotropy_index": 3.1, "bulk_over_shear_modulus": 2.11, "young_moduli_along_x_y_z_GPa": [73.3, 51.1, 37.3], "linear_compressibilities_along_x_y_z_per_TPa": [11.5, 3.48, 13.9], "longitudinal_sound_speed_km_per_s": 3.31, "transverse_sound_speed_km_per_s": 1.78, "mean_sound_speed_km_per_s": 1.99, "debye_temperature_K": 214, "minimum_lattice_thermal_conductivity_W_per_m_K": 0.5}, "ground_state": {"method": "r²SCAN", "program": "dft", "energy_above_hull_meV_per_atom": 0, "magnetic_order": "none"}, "notes_on_the_results": {"notes": ["The crystal is so anisotropic that its polycrystal's shear modulus, and what follows from that, is only a rough guide.", "The remaining notes are on the crystal's structure and ground state.", "At its size, the gap in r²SCAN is typically 20 to 40% too narrow, by our tests, and can be under half the real one."]}, "run_times": {"this_property": ["r²SCAN relaxation in a fixed cell for the elastic constants (8 atoms, 288 k-points, 3 steps): 17 s on 16 vCPUs (Intel Xeon).", "r²SCAN relaxation in a fixed cell for the elastic constants, 6 runs (8 atoms, 288 k-points): from 13 s (2 steps) to 56 s (3 steps) on 4 vCPUs (Intel Xeon), summing to 3.7 min.", "Together these used 19 vCPU-minutes."]}}